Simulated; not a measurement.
{"formula": "Ba2Si", "space_group": "Pnma", "property": "point defect", "of": {"defect": "Y on Ba's site", "site": ["Ba", "4c", 0.1464, 0.25, 0.5835]}, "method": {"name": "r²SCAN supercell at one k-point, searched from several starting structures in PBEsol, corrected for its size, and set against HSE06's band edges", "program": "VASP 6.6.1, with our DFT code for the band edges and the permittivity, and pydefect 0.10.1 for the correction"}, "notes": ["Only the nearest neighbours are listed, so longer bonds may be left out."], "caution": "Some of these results are doubtful; see the notes after them.", "values": {"host_band_gap_eV": 0.3, "stable_charges": [1, 0], "further_charges_may_be_stable": true, "transition_levels": [{"charges": "+1/0", "above_valence_band_eV": 0.3, "below_conduction_band_eV": 0.0, "kind": "shallow donor"}], "formation_energy_with_fermi_level_at_valence_band_top_eV": {"+1": -0.16, "0": 0.14}, "formation_energy_with_fermi_level_in_mid_gap_eV": -0.01, "growth_for_these_energies": {"favours_the_defect": "most", "chemical_potentials_from_elements_at_0_K_eV": {"Y": -0.46, "Ba": 0.0}, "in_equilibrium_with": ["elemental Ba", "solid YSi from the Materials Project"]}}, "structure": {"cell": {"a": 8.465, "b": 5.411, "c": 10.121}, "sites": [["Ba", "4c", 0.0189, 0.25, 0.1715], ["Ba", "4c", 0.1464, 0.25, 0.5835], ["Si", "4c", 0.2492, 0.25, 0.9003]], "relaxed_in": "r²SCAN", "starting_structure": "a calculated one from the Materials Project"}, "ground_state": {"method": "r²SCAN", "program": "our DFT code", "energy_above_hull_meV_per_atom": 0, "magnetic_order": "none"}, "notes_on_the_results": {"notes": ["Charges from +1 to −1 were calculated, in a supercell of 48 atoms whose images lie 13.2 Å apart. There, at one mean-value k-point, away from Γ, VASP relaxed eleven defect structures with PBEsol, and then, with r²SCAN, the best at each charge that the defect held. A relaxation stops, often at its first step in the second functional, once it is predicted to gain under 4 meV more in the first or 8 meV in the second, and that gain is counted. One that runs out of steps may have up to 50 meV left. The size correction (after Kumagai and Oba) uses a static permittivity of 26 to 39 by axis, from our DFT code's perturbation theory with r²SCAN. That functional gives this crystal a direct gap of only 0.16 eV, so the permittivity is a rough one, from a coarse k-mesh that avoids the points of high symmetry. Of two sites it is on the one that is lowest at a charge of +1, by 0.70 eV in PBEsol. Its other charges were started only there, and on another site its levels may differ.", "Aligned by the mean electrostatic potential, HSE06's valence-band top lies 0.18 eV below r²SCAN's, and its conduction-band bottom level with r²SCAN's, whose gap is 0.13 eV with the supercell's settings. Unless it is said below, a deep level stays put while those edges move, so its depth changes by that edge's shift.", "The level (+1/0) is shallow: no deeper state of its electron was found by a search that began in PBEsol, and a hydrogen-like model with a calculated band mass of 0.27 free-electron masses binds it by under 0.01 eV.", "At a charge of +1, it has 4 Si at 3.00 to 3.04 Å and 6 Ba at 3.85 to 4.03 Å, where Ba had 4 Si at 3.32 to 3.40 Å and 6 Ba at 3.93 to 4.04 Å.", "At a charge of −1 the extra electrons spread widely from each of the search's usual starting structures that settled in PBEsol, whose conduction band lies too low. So four distorted starting structures were relaxed again at a k-point where that band lies 0.26 eV higher. None gave a settled structure with those electrons localised in the gap. A DX centre isn't ruled out.", "With the Fermi level less than 0.16 eV above the valence-band top its energy is below zero, so it would form until it had pushed the Fermi level back.", "The remaining notes are on the crystal's structure and ground state.", "In r²SCAN, a gap as narrow as this crystal's is often half the real one, or less."], "on_the_method": {"known_error": "Twenty donors' levels were 0.15 eV from measured ones on average, but the seven deeper than 0.1 eV were 0.4 off and the worst 1.4; formation energies were 0.5 eV off for Schottky and Frenkel pairs, nearly all in halides, and a like calculation of neutral oxygen vacancies was 0.8 eV off."}}, "run_times": {"this_property": ["Our DFT code, r²SCAN single point, 2 runs (12 atoms): 10 s (24 k-points) and 18 s (90 k-points) on 4 vCPUs (Intel Xeon).", "Our DFT code, HSE06 single point with band energies, 2 runs (12 atoms, 32 k-points): 69 s (bands at 2 k-points) and 92 s (bands at 4 k-points) on 32 vCPUs (Intel Xeon).", "Our DFT code, r²SCAN single point with band energies (12 atoms, 54 k-points, bands at 4 k-points): 15 s on 4 vCPUs (Intel Xeon).", "Our DFT code, r²SCAN DFPT permittivity and Born charges with their ground state (12 atoms, 24 k-points): 3.1 min on 16 vCPUs (Intel Xeon).", "Our DFT code, r²SCAN DFPT Γ-point phonons with their ground state (12 atoms, 24 k-points): 5.2 min on 16 vCPUs (Intel Xeon).", "pydefect, finite-size charge corrections, 10 runs: 2 to 4 s each on 4 vCPUs, summing to 25 s.", "Its runs, timed or not, include those on the perfect crystal, and any on an element, but not those behind its hull of competing phases."]}}